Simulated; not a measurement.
{"formula": "CaIr2Zn2B", "space_group": "P4/mmm", "property": "relaxed structure and formation energy", "method": {"name": "r²SCAN", "program": "our DFT code", "known_error": "On alloys and other crystals with few anions or none in our tests, it missed measured formation enthalpies by 0.05 eV per atom and volumes by 1.5% on average. Its competing phases and elements may have used any of our builds. Put on one zero, their energies agreed within 0.13 meV per atom in nine of ten, but about one magnetic run in fifty ended in another state."}, "notes": ["A learned potential took the relaxation's first steps, and DFT finished it. No distortion of lower symmetry was looked for, except any that an order of spins or orbitals brings, so the crystal may be unstable against one.", "The values with spin–orbit coupling rest on a further run, with no atom moved. All the others leave it out. In our tests on six compounds, our DFT code and VASP differed by 0.01 eV per atom on average in the coupling's effect on the formation energy.", "The hull is built from a list of measured and predicted phases of these elements, in the same method. Most of those were relaxed by a learned potential and then loosely by DFT, which in a few left the potential's cell as it was.", "In our tests the cohesive energies of 22 transition metals missed by 0.4 eV per atom on average, and a compound carries its elements' errors in proportion.", "The states at the Fermi level are averaged over about 0.1 eV.", "Our list of phases has no other structure of this formula, so none was compared."], "values": {"formation_energy_eV_per_atom": -0.518, "energy_above_hull_meV_per_atom": 38, "cohesive_energy_eV_per_atom": 4.76, "band_gap_eV": 0.0, "states_at_fermi_level_per_eV_per_atom": 0.31, "unenhanced_sommerfeld_coefficient_mJ_per_K2_per_mol_of_atoms": 0.73, "density_g_per_cm3": 9.86, "volume_Å3_per_atom": 15.88, "magnetic_order": "none", "formation_energy_with_spin_orbit_eV_per_atom": -0.502, "band_gap_with_spin_orbit_eV": 0.0, "states_at_fermi_level_with_spin_orbit_per_eV_per_atom": 0.32, "dimensions_of_bonding": 3, "is_polar": false, "nearest_neighbours_Å": {"Ir–B": 2.06, "Zn–Zn": 2.44, "Ca–B": 2.81}, "neighbours": {"Ca": "2 B at 2.81 Å (180° apart) and 8 Zn at 3.16 Å", "Ir": "2 B at 2.06 Å (180° apart), 4 Zn at 2.60 Å and 4 Ir at 2.91 Å", "Zn": "1 Zn at 2.44 Å, 4 Ir at 2.60 Å and 4 Ca at 3.16 Å", "B": "4 Ir at 2.06 Å and 2 Ca at 2.81 Å [BIr₄Ca₂ octahedron]"}, "shortest_distances_of_other_pairs_Å": {"Ca–Ir": 3.48}, "lowest_mixture_of_other_formulas": [{"formula": "CaIr2B2", "space_group": "Fddd", "share_of_atoms": 0.417, "formation_energy_eV_per_atom": -0.779, "structure_is_from": "the Materials Project"}, {"formula": "CaIr2Zn3", "space_group": "P6/mmm", "share_of_atoms": 0.381, "formation_energy_eV_per_atom": -0.429, "structure_is_by_analogy": true}, {"formula": "Ca2Ir3Zn14", "space_group": "R-3m", "share_of_atoms": 0.151, "formation_energy_eV_per_atom": -0.333, "structure_is_from": "our own calculations"}, {"formula": "CaIr4Zn8", "space_group": "I4/mmm", "share_of_atoms": 0.052, "formation_energy_eV_per_atom": -0.36, "structure_is_from": "Alexandria"}], "energy_above_that_mixture_meV_per_atom": 38}, "structure": {"cell": {"a": 4.121, "c": 5.612}, "sites": [["Ca", "1a", 0, 0, 0], ["Ir", "2e", 0, 0.5, 0.5], ["Zn", "2h", 0.5, 0.5, 0.2173], ["B", "1b", 0, 0, 0.5]], "relaxed_in": "r²SCAN", "before_relaxation": {"source": "a calculated one from the Alexandria database", "space_group": "P4/mmm", "cell": {"a": 4.153, "c": 5.684}, "sites": [["Ca", "1a", 0, 0, 0], ["Ir", "2e", 0, 0.5, 0.5], ["Zn", "2h", 0.5, 0.5, 0.2167], ["B", "1b", 0, 0, 0.5]]}}, "notes_on_the_results": {"notes": ["The formation energy is relative to fcc Ca, fcc Ir, hcp Zn and α-rhombohedral B.", "No lower state came from starting with parallel spins."]}, "run_times": {"relaxation_and_ground_state": ["The learned potential PET-MAD, first guess at the structure, which DFT may not use (6 atoms): 15 s on 4 vCPUs (AMD EPYC).", "Our DFT code, r²SCAN single point, 5 runs (6 atoms): from 6 s (360 k-points, light settings) to 11 s (864 k-points) on 4 vCPUs (AMD EPYC), summing to 43 s.", "Our DFT code, r²SCAN relaxation (6 atoms, 392 k-points, 6 steps): 13 s on 4 vCPUs (AMD EPYC).", "Our DFT code, r²SCAN single point with band energies (6 atoms, 490 k-points, bands at 205 k-points): 12 s on 4 vCPUs (AMD EPYC).", "Our DFT code, r²SCAN single point with density of states (6 atoms, 245 k-points, 1,960-point k-mesh for the density of states): 10 s on 4 vCPUs (AMD EPYC).", "Our DFT code, r²SCAN+SOC single point with density of states (6 atoms, 245 k-points, 1,960-point k-mesh for the density of states): 14 s on 16 vCPUs (Intel Xeon).", "Together these used 9.9 vCPU-minutes."]}}